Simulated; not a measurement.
{"formula": "La6PaO12", "space_group": "R-3", "property": "orbital make-up of the electronic states", "method": {"name": "r²SCAN, with Löwdin's projections of the states", "program": "our DFT code", "known_error": "In our tests on 61 crystals, our DFT code and VASP agreed within 0.05 eV on a centre and 1 point on a share nine times in ten, but another choice of orbitals often changes a share by 10 to 60% of itself, and typically moves a centre by 0.1 eV, or by 0.3 for an early metal's d and 0.7 for a metal's p."}, "notes": ["Our DFT code projects the states on free atoms' orbitals, made orthogonal by Löwdin's method, and our own script averages over energy, so counts and shares are approximate.", "A shell's centre is the mean energy of the middle 80% of its filled states, over all its element's atoms, and its marks are the means around their 10% and 90% points. Its count includes its share of the bonds, so a formally empty shell has one too.", "What a shell has below the lowest energy that is counted, as in the 2s bands of N, O and F, is left out, so its count can be short.", "Energies are from the Fermi level, and states are counted down to −12 eV. A shell may have gaps between its marks, so its centre is a mean and needn't be a level. Weight in a distant band can pull a mark far out, and the centre too.", "In reality the 5f states of Pa are much changed by spin–orbit coupling and by correlation, which are left out, so their figures are only a rough guide.", "Densities of states are of both spins, and are converged to about 5%, except beside narrow peaks and in dips. Those at the Fermi level are averaged over about 0.1 eV, so beside a steep edge they take in its tail.", "The rest of the states lies in shells that aren't named, such as most elements' outer s, or in no orbital, as between the atoms. Most metals' empty p shells aren't projected on, so their neighbours' counts and shares take in part of that weight.", "The d shells of La and Pa are wide enough to take in part of the neighbours' states, so their weight in the filled states and at the Fermi level can be too high.", "The f shell of La is empty in the free atom, so its count is mixed in from other states, and its weight in the filled states and at the Fermi level depends much on the projection.", "The remaining notes are on the crystal's structure and ground state.", "Few compounds of Pa have been made, so a missing competing phase is likelier than usual.", "Without a U, r²SCAN can turn an insulating oxide or halide with moments into a metal.", "r²SCAN can give a metal moments that are too large, or that the real one lacks, and can choose the wrong order."], "values": {"filled_shells": {"La 5d": {"electrons_per_atom": 1.1, "centre_eV": -1.84, "lower_mark_eV": -2.7, "upper_mark_eV": -0.8}, "La 4f": {"electrons_per_atom": 0.2, "centre_eV": -0.93, "lower_mark_eV": -2.1, "upper_mark_eV": -0.2}, "Pa 6d": {"electrons_per_atom": 1.6, "centre_eV": -2.55, "lower_mark_eV": -3.0, "upper_mark_eV": -1.5}, "Pa 5f": {"electrons_per_atom": 1.5, "centre_eV": -1.26, "lower_mark_eV": -2.1, "upper_mark_eV": -0.3}, "O 2p": {"electrons_per_atom": 4.7, "centre_eV": -1.37, "lower_mark_eV": -2.6, "upper_mark_eV": -0.4}}, "states_at_the_fermi_level_per_eV_per_atom": 0.53, "mean_states_per_eV_per_atom_in_ranges_from_the_fermi_level": {"−1.5 to 0 eV": 1.31, "−0.3 to 0 eV": 0.92, "0 to 0.3 eV": 0.17, "0 to 1.5 eV": 0.034}, "shares_at_the_fermi_level_percent": {"O 2p": 87, "La 4f": 5, "La 5d": 2, "Pa 5f": 1, "the rest": 5}, "states_at_the_fermi_level_per_eV_per_atom_of_its_element": {"La 5d": 0.035, "La 4f": 0.082, "Pa 6d": 0.008, "Pa 5f": 0.1, "O 2p": 0.74}}, "structure": {"cell": {"a": 10.545, "c": 9.957}, "sites": [["La", "18f", 0.0482, 0.2572, 0.6513], ["Pa", "3a", 0, 0, 0], ["O", "18f", 0.0368, 0.2245, 0.4009], ["O", "18f", 0.0398, 0.1984, 0.8938]], "relaxed_in": "r²SCAN", "starting_structure": "a calculated one from the Alexandria database"}, "ground_state": {"method": "r²SCAN", "program": "our DFT code", "energy_above_hull_meV_per_atom": 27, "magnetic_order": "ferromagnetic"}, "notes_on_the_results": {"notes": ["Within 1.5 eV of the Fermi level the density of states, per eV and atom and averaged over about 0.1 eV, is highest (1.79) at −0.80 eV. It stays above half of that from −2.63 to −0.18 eV, which reaches beyond those 1.5 eV. Within 1.5 eV of the Fermi level it is lowest (0.000) at the upper end of that range.", "The remaining notes are on the crystal's structure and ground state.", "The ground state's Fermi level lies less than 0.1 eV below a gap of about 3.7 eV, with 1 hole between them for every 19 atoms.", "Spin–orbit coupling takes the ground state's largest spin moment from 0.15 to 0.08 μB."]}, "run_times": {"this_property": ["Our DFT code, r²SCAN single point with density of states (19 atoms, 6×6×6 k-mesh, 10×10×10 k-mesh for the density of states, spin-polarised): 2.5 min on 16 vCPUs (Intel Xeon)."]}}